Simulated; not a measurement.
{"formula": "GaSb", "space_group": "F-43m", "property": "relaxed structure and ground state", "method": {"name": "r²SCAN+rVV10", "program": "dft", "spin_orbit_shift_from": {"band gap": "r²SCAN+rVV10+SOC", "formation energy": "r²SCAN+rVV10+SOC"}, "in_general": "The crystal is relaxed with density functional theory in a plane-wave PAW code, using r²SCAN+rVV10, with spin. That is r²SCAN, a meta-GGA functional, with the nonlocal rVV10 term for dispersion forces. DFT starts from a learned potential's guess (PET-MAD or PET-OMat) where that lies near the starting structure, and from the starting structure too where the guess goes far. A few collinear magnetic orders are tried wherever a moment survives, and the relaxation keeps the starting symmetry unless such an order lowers it. All this is at 0 K, for perfectly ordered crystals, without zero-point energy, spin–orbit coupling or a Hubbard U."}, "values": {"volume_Å3_per_atom": 28.43, "density_g_per_cm3": 5.59, "formation_energy_eV_per_atom": -0.206, "cohesive_energy_eV_per_atom": 3.12, "band_gap_eV": 0.51, "least_direct_gap_eV": 0.51, "formation_energy_with_spin_orbit_eV_per_atom": -0.205, "band_gap_with_spin_orbit_eV": 0.3, "magnetic_order": "none"}, "structure": {"cell": {"a": 6.104}, "sites": [["Ga", "4a", 0, 0, 0], ["Sb", "4c", 0.25, 0.25, 0.25]], "relaxed_in": "r²SCAN+rVV10", "starting_structure": "a calculated one from the Materials Project", "before_relaxation": {"space_group": "F-43m", "cell": {"a": 6.137}, "sites": [["Ga", "4a", 0, 0, 0], ["Sb", "4c", 0.25, 0.25, 0.25]]}}, "notes_on_the_results": {"notes": ["Relaxed GaSb: space group F-43m, 2 atoms in the primitive cell, 28.43 Å³ per atom, 5.59 g/cm³", "Neighbours: Ga has 4 Sb at 2.64 Å [tetrahedron]. Sb has 4 Ga at 2.64 Å [tetrahedron].", "Formation energy: −0.206 eV per atom, from α-Ga (space group Cmce) and rhombohedral Sb (space group R-3m).", "Magnetism: no moments survive from a start with parallel spins.", "Band gap (r²SCAN+rVV10): 0.51 eV, direct, at Γ.", "Band gap in r²SCAN+rVV10, with spin–orbit coupling: 0.30 eV, against 0.51 eV without it. With it the gap is direct, or nearly so.", "In r²SCAN+rVV10 the coupling raises the formation energy by 0.001 eV per atom, to −0.205."]}, "run_times": {"this_calculation": ["r²SCAN+rVV10 single point, 3 runs (2 atoms): from 2 s (6×6×6 k-mesh) to 8 s (9×9×9 k-mesh) on 4 vCPUs (Intel Xeon), summing to 16 s.", "r²SCAN+rVV10 relaxation (2 atoms, 7×7×7 k-mesh, 4 steps): 8 s on 4 vCPUs (Intel Xeon).", "r²SCAN+rVV10 single point with band energies, 2 runs (2 atoms, 7×7×7 k-mesh): 3 s (bands at 9 k-points) and 14 s (bands at 83 k-points) on 4 vCPUs (Intel Xeon).", "r²SCAN+rVV10+SOC single point with band energies, 2 runs (2 atoms, 6×6×6 k-mesh): 7 s (bands at 8 k-points) and 12 s (with a search for the band edges over many further k-points) on 4 vCPUs (Intel Xeon).", "Together these used 4.0 vCPU-minutes."]}}